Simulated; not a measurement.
{"material": "Ag(111) on Sr-ended SrVO₃(001) (cubic perovskite structure)", "family": "metal films on metallic oxides", "design": {"metal": "Ag(111)", "substrate": "SrVO3(001):Sr"}, "interface": "Ag(111) on Sr-ended SrVO₃(001) (cubic perovskite structure)", "metal_structure": "fcc", "model": "A clean film on a clean face, at 0 K. It is strained to a common cell with at least six of its atoms to a layer, and never to a smaller one or a multiple of that, even where the two lattices match, so it usually meets the face at many different sites. The work of adhesion is the work to part them, or twice the metal's surface energy if that is less. The contact angle follows from it by the Young–Dupré equation.", "method": "r²SCAN+rVV10 with PAW, in the DFT code. The learned potential PET-MAD searched for the face's reconstruction and the film's placing, and DFT relaxed the lowest that it found, with the ceramic's lower half held and the film's outer layers rigid. There is no dipole correction. Each material's crystal, the ceramic's surface energy and the metal's were calculated once beforehand, and aren't among this design's timed runs. The crystals are from the DFT code, and a surface energy whose method isn't given above is from the DFT code.", "check_against_measurements": {"summary": "No measurement of wetting was found for these crystals, so the values are unchecked. On insulating oxides and halides, the same method's changes were 0.73 J/m² off, against 0.84 for predicting none.", "properties": {}}, "known_limit": "There is no Hubbard U, and no spin unless the metal is a magnet, so the oxide's metal ions at the cut face may be poorly described.", "warnings": ["This face's ending names its highest atoms, or an ionic crystal's highest cation, which needn't make up its whole outer plane."], "work_of_adhesion_J_per_m2": 0.91, "work_to_part_J_per_m2": 0.91, "work_to_part_before_sides_relax_J_per_m2": 1.1, "work_to_part_by_PET_MAD_J_per_m2": 0.59, "given_back_as_sides_relax_J_per_m2": {"film": 0.01, "ceramic": 0.18}, "contact_angle_degrees": 105, "metal_surface_energy_J_per_m2": 1.24, "ceramic_surface_energy_mean_of_both_faces_J_per_m2": 1.51, "first_layer_above_highest_ceramic_atom_angstrom": 3.15, "first_layer_to_nearest_ceramic_atom": {"Ag–Sr": {"least_angstrom": 3.26, "mean_angstrom": 3.5, "film_atoms": 12, "film_atoms_near_the_least": 10, "near_means_within_angstrom": 0.35}, "Ag–O": {"least_angstrom": 3.09, "mean_angstrom": 3.52, "film_atoms": 12, "film_atoms_near_the_least": 5, "near_means_within_angstrom": 0.35}, "Ag–V": {"least_angstrom": 4.9, "mean_angstrom": 5.21, "film_atoms": 12, "film_atoms_near_the_least": 6, "near_means_within_angstrom": 0.35}}, "in_the_top_angstrom_of_a_cell_of_the_bare_face": "1 O and 1 Sr", "area_angstrom2": 87.5, "film_principal_strains": [0.0417, -0.0272], "angle_as_laid_between_film_shortest_in_plane_bond_and_face_shortest_repeat_degrees": 0.0, "k_mesh": [3, 3, 1], "crystals": ["SrVO₃ is indexed in Pm-3m, with a = 3.818 Å, as DFT relaxed it. It started from the Crystallography Open Database's entry 1512117, which PET-MAD relaxed first."], "structure_relaxed_by_PET_MAD": {"cell_angstrom": [[3.818, 7.636, 0.0], [-7.636, 7.636, 0.0], [0.0, 0.0, 30.89]], "elements": ["Sr", "Sr", "Sr", "Sr", "Sr", "Sr", "O", "O", "O", "O", "O", "O", "V", "V", "V", "V", "V", "V", "O", "O", "O", "O", "O", "O", "O", "O", "O", "O", "O", "O", "Sr", "Sr", "Sr", "Sr", "Sr", "Sr", "O", "O", "O", "O", "O", "O", "V", "V", "V", "V", "V", "V", "O", "O", "O", "O", "O", "O", "O", "O", "O", "O", "O", "O", "Sr", "Sr", "Sr", "Sr", "Sr", "Sr", "O", "O", "O", "O", "O", "O", "V", "V", "V", "V", "V", "V", "O", "O", "O", "O", "O", "O", "O", "O", "O", "O", "O", "O", "Ag", "Ag", "Ag", "Ag", "Ag", "Ag", "Ag", "Ag", "Ag", "Ag", "Ag", "Ag", "Ag", "Ag", "Ag", "Ag", "Ag", "Ag", "Ag", "Ag", "Ag", "Ag", "Ag", "Ag", "Ag", "Ag", "Ag", "Ag", "Ag", "Ag", "Ag", "Ag", "Ag", "Ag", "Ag", "Ag", "Ag", "Ag", "Ag", "Ag", "Ag", "Ag", "Ag", "Ag", "Ag", "Ag", "Ag", "Ag"], "positions_angstrom": [[-3.815, 3.813, 15.028], [-3.821, 7.622, 15.024], [-3.813, 11.457, 15.049], [-7.631, 7.633, 15.024], [-0.013, 3.821, 15.04], [0.003, 7.637, 15.026], [-1.91, 1.91, 15.0], [-1.906, 5.723, 15.0], [-1.909, 9.547, 15.0], [-5.725, 5.725, 15.0], [-5.721, 9.544, 15.005], [1.91, 5.732, 15.014], [-1.909, 1.909, 13.186], [-1.909, 5.727, 13.183], [-1.912, 9.546, 13.187], [-5.728, 5.725, 13.184], [-5.726, 9.549, 13.191], [1.908, 5.725, 13.189], [0.001, 9.544, 13.141], [-3.817, 5.725, 13.141], [-3.817, 9.546, 13.142], [-3.818, 13.36, 13.148], [0.002, 1.91, 13.146], [0.002, 5.726, 13.146], [-1.908, 3.817, 13.141], [-1.91, 7.635, 13.143], [-1.91, 11.453, 13.141], [-5.727, 7.636, 13.143], [-5.727, 11.455, 13.15], [1.911, 7.635, 13.144], [-3.819, 3.816, 11.212], [-3.82, 7.637, 11.211], [-3.82, 11.453, 11.212], [-0.0, 0.0, 11.212], [0.0, 3.817, 11.212], [-0.0, 7.636, 11.211], [-1.907, 1.908, 11.227], [-1.906, 5.726, 11.228], [-1.909, 9.544, 11.227], [-5.729, 5.727, 11.228], [-5.727, 9.547, 11.229], [1.91, 5.725, 11.231], [-1.909, 1.909, 9.314], [-1.909, 5.727, 9.314], [-1.909, 9.545, 9.314], [-5.727, 5.727, 9.314], [-5.727, 9.545, 9.314], [1.909, 5.727, 9.314], [0.0, 9.545, 9.314], [-3.818, 5.727, 9.314], [-3.818, 9.545, 9.314], [-3.818, 13.362, 9.314], [-0.0, 1.909, 9.314], [-0.0, 5.727, 9.314], [-1.909, 3.818, 9.314], [-1.909, 7.636, 9.314], [-1.909, 11.454, 9.314], [-5.727, 7.636, 9.314], [1.909, 3.818, 9.314], [1.909, 7.636, 9.314], [-3.815, 3.817, 7.322], [-3.815, 7.635, 7.322], [-3.815, 11.453, 7.322], [-7.633, 7.635, 7.322], [0.003, 3.817, 7.322], [0.003, 7.635, 7.322], [1.91, 9.542, 7.396], [-1.907, 5.724, 7.396], [-1.907, 9.542, 7.396], [-1.907, 13.36, 7.396], [-5.725, 9.542, 7.396], [1.91, 5.724, 7.396], [-1.907, 1.912, 5.61], [-1.907, 5.73, 5.61], [-1.907, 9.548, 5.61], [-5.725, 5.73, 5.61], [-5.725, 9.548, 5.61], [1.911, 5.73, 5.61], [0.006, 9.548, 5.5], [-3.812, 5.73, 5.5], [-3.812, 9.548, 5.5], [-3.812, 13.365, 5.5], [0.006, 1.912, 5.5], [0.006, 5.73, 5.5], [-1.897, 3.811, 5.5], [-1.897, 7.629, 5.5], [-1.897, 11.446, 5.5], [-5.715, 7.629, 5.5], [-5.715, 11.446, 5.5], [1.92, 7.629, 5.5], [-1.62, 16.346, 18.205], [-0.02, 13.789, 18.285], [1.584, 11.252, 18.294], [-4.48, 16.346, 18.278], [-2.886, 13.789, 18.237], [-1.289, 11.248, 18.304], [0.296, 8.714, 18.303], [-5.748, 13.79, 18.139], [-0.322, 18.877, 18.378], [1.253, 16.335, 18.244], [2.847, 13.799, 18.237], [-3.184, 18.88, 18.348], [-1.783, 17.982, 20.698], [-0.203, 15.456, 20.648], [1.394, 12.911, 20.673], [-4.654, 17.989, 20.69], [-3.053, 15.449, 20.65], [-1.482, 12.911, 20.677], [0.127, 10.362, 20.687], [-5.918, 15.435, 20.652], [-4.351, 12.927, 20.664], [-2.727, 10.346, 20.696], [2.662, 15.448, 20.665], [-3.382, 20.554, 20.66], [-1.972, 19.646, 23.037], [-0.382, 17.101, 23.037], [1.209, 14.556, 23.037], [2.8, 12.01, 23.037], [-3.245, 17.101, 23.037], [-1.654, 14.556, 23.037], [-0.064, 12.01, 23.037], [1.527, 9.465, 23.037], [-4.518, 14.556, 23.037], [-2.927, 12.01, 23.037], [-1.336, 9.465, 23.037], [0.254, 6.92, 23.037], [-1.76, 16.252, 25.39], [-0.17, 13.707, 25.39], [1.421, 11.162, 25.39], [-4.624, 16.252, 25.39], [-3.033, 13.707, 25.39], [-1.442, 11.162, 25.39], [0.148, 8.617, 25.39], [-5.896, 13.707, 25.39], [-0.488, 18.798, 25.39], [1.103, 16.252, 25.39], [2.694, 13.707, 25.39], [-3.351, 18.798, 25.39]]}, "structure_relaxed_by_DFT": {"cell_angstrom": [[3.818, 7.636, 0.0], [-7.636, 7.636, 0.0], [0.0, 0.0, 30.89]], "elements": ["Sr", "Sr", "Sr", "Sr", "Sr", "Sr", "O", "O", "O", "O", "O", "O", "V", "V", "V", "V", "V", "V", "O", "O", "O", "O", "O", "O", "O", "O", "O", "O", "O", "O", "Sr", "Sr", "Sr", "Sr", "Sr", "Sr", "O", "O", "O", "O", "O", "O", "V", "V", "V", "V", "V", "V", "O", "O", "O", "O", "O", "O", "O", "O", "O", "O", "O", "O", "Sr", "Sr", "Sr", "Sr", "Sr", "Sr", "O", "O", "O", "O", "O", "O", "V", "V", "V", "V", "V", "V", "O", "O", "O", "O", "O", "O", "O", "O", "O", "O", "O", "O", "Ag", "Ag", "Ag", "Ag", "Ag", "Ag", "Ag", "Ag", "Ag", "Ag", "Ag", "Ag", "Ag", "Ag", "Ag", "Ag", "Ag", "Ag", "Ag", "Ag", "Ag", "Ag", "Ag", "Ag", "Ag", "Ag", "Ag", "Ag", "Ag", "Ag", "Ag", "Ag", "Ag", "Ag", "Ag", "Ag", "Ag", "Ag", "Ag", "Ag", "Ag", "Ag", "Ag", "Ag", "Ag", "Ag", "Ag", "Ag"], "positions_angstrom": [[-3.816, 3.819, 14.992], [-3.82, 7.633, 14.984], [-3.815, 11.455, 14.99], [-7.634, 7.634, 14.985], [-0.005, 3.82, 14.991], [0.0, 7.635, 14.984], [-1.908, 1.912, 14.974], [-1.904, 5.727, 14.977], [-1.912, 9.542, 14.976], [-5.732, 5.729, 14.977], [-5.724, 9.535, 14.978], [1.908, 5.735, 14.983], [-1.909, 1.91, 13.166], [-1.908, 5.727, 13.164], [-1.909, 9.545, 13.166], [-5.727, 5.726, 13.164], [-5.726, 9.545, 13.167], [1.909, 5.727, 13.166], [-0.0, 9.545, 13.125], [-3.818, 5.726, 13.128], [-3.818, 9.545, 13.123], [-3.819, 13.362, 13.125], [0.001, 1.91, 13.125], [0.001, 5.727, 13.124], [-1.909, 3.819, 13.124], [-1.909, 7.635, 13.124], [-1.909, 11.454, 13.127], [-5.727, 7.635, 13.121], [-5.727, 11.454, 13.133], [1.909, 7.636, 13.124], [-3.818, 3.817, 11.206], [-3.818, 7.636, 11.206], [-3.818, 11.453, 11.206], [0.0, 0.0, 11.206], [0.0, 3.817, 11.206], [0.0, 7.636, 11.206], [-1.909, 1.909, 11.223], [-1.909, 5.727, 11.224], [-1.909, 9.545, 11.224], [-5.726, 5.725, 11.224], [-5.727, 9.547, 11.224], [1.909, 5.725, 11.225], [-1.909, 1.909, 9.314], [-1.909, 5.727, 9.314], [-1.909, 9.545, 9.314], [-5.727, 5.727, 9.314], [-5.727, 9.545, 9.314], [1.909, 5.727, 9.314], [0.0, 9.545, 9.314], [-3.818, 5.727, 9.314], [-3.818, 9.545, 9.314], [-3.818, 13.362, 9.314], [0.0, 1.909, 9.314], [0.0, 5.727, 9.314], [-1.909, 3.818, 9.314], [-1.909, 7.636, 9.314], [-1.909, 11.454, 9.314], [-5.727, 7.636, 9.314], [1.909, 3.818, 9.314], [1.909, 7.636, 9.314], [-3.815, 3.817, 7.322], [-3.815, 7.635, 7.322], [-3.815, 11.453, 7.322], [-7.633, 7.635, 7.322], [0.003, 3.817, 7.322], [0.003, 7.635, 7.322], [1.91, 9.542, 7.396], [-1.907, 5.724, 7.396], [-1.907, 9.542, 7.396], [-1.907, 13.36, 7.396], [-5.725, 9.542, 7.396], [1.91, 5.724, 7.396], [-1.907, 1.912, 5.61], [-1.907, 5.73, 5.61], [-1.907, 9.548, 5.61], [-5.725, 5.73, 5.61], [-5.725, 9.548, 5.61], [1.911, 5.73, 5.61], [0.006, 9.548, 5.5], [-3.812, 5.73, 5.5], [-3.812, 9.548, 5.5], [-3.812, 13.365, 5.5], [0.006, 1.912, 5.5], [0.006, 5.73, 5.5], [-1.897, 3.811, 5.5], [-1.897, 7.629, 5.5], [-1.897, 11.446, 5.5], [-5.715, 7.629, 5.5], [-5.715, 11.446, 5.5], [1.92, 7.629, 5.5], [-1.625, 16.357, 18.085], [-0.027, 13.799, 18.147], [1.57, 11.254, 18.157], [-4.488, 16.353, 18.15], [-2.888, 13.798, 18.105], [-1.296, 11.257, 18.17], [0.288, 8.717, 18.168], [-5.754, 13.797, 18.043], [-0.34, 18.89, 18.222], [1.244, 16.354, 18.11], [2.833, 13.799, 18.1], [-3.201, 18.889, 18.21], [-1.789, 17.985, 20.504], [-0.208, 15.46, 20.462], [1.385, 12.913, 20.484], [-4.659, 17.993, 20.5], [-3.06, 15.453, 20.464], [-1.488, 12.916, 20.487], [0.12, 10.361, 20.495], [-5.927, 15.443, 20.472], [-4.355, 12.929, 20.475], [-2.736, 10.352, 20.5], [2.653, 15.45, 20.472], [-3.39, 20.561, 20.474], [-1.966, 19.64, 22.806], [-0.376, 17.094, 22.806], [1.215, 14.549, 22.806], [2.806, 12.004, 22.806], [-3.239, 17.094, 22.806], [-1.648, 14.549, 22.806], [-0.058, 12.004, 22.806], [1.533, 9.459, 22.806], [-4.512, 14.549, 22.806], [-2.921, 12.004, 22.806], [-1.33, 9.459, 22.806], [0.261, 6.914, 22.806], [-1.754, 16.246, 25.159], [-0.164, 13.701, 25.159], [1.427, 11.156, 25.159], [-4.618, 16.246, 25.159], [-3.027, 13.701, 25.159], [-1.436, 11.156, 25.159], [0.155, 8.61, 25.159], [-5.89, 13.701, 25.159], [-0.482, 18.791, 25.159], [1.109, 16.246, 25.159], [2.7, 13.701, 25.159], [-3.345, 18.791, 25.159]]}, "run_times": ["search of a film's placings with PET-MAD (138 atoms): 86 s on 16 vCPUs (AMD EPYC).", "r²SCAN+rVV10 relaxation of a slab, 5 runs (48 to 138 atoms): 82 to 371 s each on 16 vCPUs (AMD EPYC).", "r²SCAN+rVV10 relaxation of a joined cell (138 atoms): 808 s on 16 vCPUs (Intel Xeon).", "r²SCAN+rVV10 relaxation of a bare slab, 2 runs (90 atoms): 163 to 283 s each on 16 vCPUs (AMD EPYC, Intel Xeon).", "r²SCAN+rVV10 relaxation of a bare film in the DFT code, 2 runs (48 atoms): 129 to 145 s each on 16 vCPUs (AMD EPYC, Intel Xeon)."]}